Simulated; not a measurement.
{"formula": "Sr(OH)F", "space_group": "Pmn2_1", "property": "Bader charges", "method": {"name": "r²SCAN, with Bader's analysis of the density", "program": "our DFT code", "known_error": "In our tests on over 100 crystals, our DFT code's and VASP's mean charges of an element differed by 0.01 e in the median, and by about 0.3 e at most, in perchlorates, where our DFT code's match a calculation with all the electrons."}, "notes": ["A Bader charge is not an oxidation state: in a salt it's usually smaller, and in an alloy it also counts how the atoms share the space.", "Our own script averages the atoms' charges, and gives any maximum of the density on a bond between two like atoms of a non-metal or metalloid to those atoms.", "The remaining notes are on the crystal's structure and ground state.", "The gap in r²SCAN is typically 20 to 30% too narrow, by our tests."], "structure": {"cell": {"a": 3.832, "b": 5.914, "c": 5.142}, "sites": [["Sr", "2a", 0, 0.247, 0], ["O", "2a", 0, 0.8696, 0.2166], ["H", "2a", 0, 0.7764, 0.0614], ["F", "2a", 0, 0.6046, 0.7523]], "relaxed_in": "r²SCAN", "starting_structure": "a calculated one, made by putting other elements into a structure from the Materials Project or the Crystallography Open Database and relaxing it with the learned potential PET-OMat"}, "values": {"mean_charges_e": {"Sr": 1.68, "O": -1.39, "H": 0.57, "F": -0.86}, "mean_basin_volumes_Å3": {"Sr": 17.7, "O": 20.5, "H": 2.3, "F": 17.7}}, "ground_state": {"method": "r²SCAN", "program": "our DFT code", "energy_above_hull_meV_per_atom": 41, "magnetic_order": "none"}, "run_times": {"this_property": ["Our DFT code, r²SCAN single point with Bader charges (8 atoms, 320 k-points): 18 s on 4 vCPUs (Intel Xeon)."]}}